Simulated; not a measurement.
{"formula": "YIr", "space_group": "Pnma", "property": "plasma frequency and Fermi velocity", "method": {"name": "r²SCAN", "program": "The DFT code and BoltzTraP2 26.3.1", "known_error": "In our tests on 28 metals, its plasma frequencies missed the measured ones by 13% in the median and were mostly too high, most of all in the magnets Fe and FeSn, at 1.7 and 2.6 times the measured."}, "notes": ["BoltzTraP2 interpolated the bands from 510 irreducible k-points. The sums over the Fermi surface are at 300 K, without spin–orbit coupling. The plasma frequency is Drude's, unscreened. All electrons are taken to have one mean free path λ, which isn't calculated. Correlations that make electrons heavier are left out."], "caution": "The crystal's structure or ground state is in some doubt; see the notes after the results.", "values": {"plasma_frequency_eV": 1.92, "rms_fermi_velocity_1e5_m_per_s": 3.69, "resistivity_times_mean_free_path_1e-16_ohm_m2": 51.9, "lowest_plasma_frequency_eV": 1.2, "highest_plasma_frequency_eV": 2.53, "resistivity_times_mean_free_path_along_best_axis_1e-16_ohm_m2": 29.2, "resistivity_times_mean_free_path_along_worst_axis_1e-16_ohm_m2": 117}, "structure": {"cell": {"a": 7.492, "b": 4.164, "c": 5.605}, "sites": [["Y", "4c", 0.1762, 0.25, 0.114], ["Ir", "4c", 0.0361, 0.25, 0.6272]], "relaxed_in": "r²SCAN", "starting_structure": "a calculated one from the Alexandria database"}, "ground_state": {"method": "r²SCAN", "program": "dft", "energy_above_hull_meV_per_atom": 74, "magnetic_order": "none"}, "notes_on_the_results": {"notes": ["The plasma frequency is 2.53 eV along b, 1.78 along a and 1.20 along c, with a root mean square of 1.92. On their own k-mesh, these sums have 0.23 states per eV and atom at the Fermi level.", "The resistivity times λ is 29.2 × 10⁻¹⁶ Ω m² along b, 66.2 along a and 117 along c, with a harmonic mean of 51.9.", "The remaining notes are on the crystal's structure and ground state.", "Another structure of this formula, a measured one (COD 1523282) in space group Pm-3m, lies 74 meV per atom below the crystal."]}, "run_times": {"this_property": ["r²SCAN single point with band energies (8 atoms, 280 k-points, bands at 84 k-points): 22 s on 4 vCPUs (Intel Xeon).", "r²SCAN single point with band energies, 4 runs (8 atoms, 280 k-points): from 9 s (bands at 210 k-points) to 14 s (bands at 510 k-points) on 16 vCPUs, summing to 46 s.", "BoltzTraP2, band interpolation and Boltzmann transport, 3 runs (8 atoms, 6 bands): from 2 s (84 irreducible k-points) to 3 s (510 irreducible k-points) on 4 vCPUs (AMD EPYC), summing to 7 s.", "Together these used 14 vCPU-minutes."]}}